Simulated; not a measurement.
{"formula": "Zr9TiIn2", "space_group": "P4/mmm", "property": "optical response and colour of a metal", "method": {"name": "r²SCAN", "program": "dft", "known_error": "In our tests on 21 metals, its reflectance near 633 nm missed the measured one by 4 percentage points in the median, but by 19 to 28 in copper, TiN and AuAl₂, and in an earlier test by 38 in VN."}, "notes": ["The spectrum is that of independent particles, without local fields or spin–orbit coupling. The free electrons' damping isn't calculated, but taken as 0.1 eV. The transitions between bands are smeared by 0.1 eV, and their lifetimes, which would smooth peaks and dips, are left out.", "A reflectance is a flat surface's at normal incidence, and the colour is that of its mirror reflection in daylight. They and ε are means over polarisations. The film is free-standing and has that mean ε, and the sunlight is AM1.5G. The sphere is far smaller than the wavelength, and a value for a range is a mean over photon energy.", "The lowest plasmon is taken as the first energy at which ε₁ rises through zero with an ε₂ under 2, or under 5 if that zero is sharp. The strongest peak of energy loss can lie far higher. Over 8 eV ε₁ often grazes zero, so the plasmon can be many eV wide, and another zero could have counted. Its energy hasn't been tested against measurement."], "structure": {"cell": {"a": 4.46, "c": 13.414}, "sites": [["Zr", "1a", 0, 0, 0], ["Zr", "2e", 0, 0.5, 0.5], ["Zr", "2g", 0, 0, 0.3355], ["Zr", "4i", 0, 0.5, 0.1629], ["Ti", "1c", 0.5, 0.5, 0], ["In", "2h", 0.5, 0.5, 0.3323]], "relaxed_in": "r²SCAN", "starting_structure": "a calculated one from the Alexandria database"}, "values": {"unscreened_plasma_energy_of_free_electrons_eV": 2.7, "least_unscreened_plasma_energy_over_polarisations_eV": 2.45, "polarisation_of_plasmon_and_onset": "across c", "lowest_plasmon_eV": 15.99, "interband_onset_eV": null, "reflectance_percent": {"450 nm": 54, "550 nm": 57, "633 nm": 60, "650 nm": 61}, "permittivity_at_633_nm": {"ε1": -5.7, "ε2": 22}, "interband_ε2": {"0.5 eV": 89, "0.75 eV": 72, "1 eV": 52, "1.25 eV": 44, "1.5 eV": 31, "2 eV": 22, "3 eV": 14, "5 eV": 6.5}, "plasmonic_quality_−ε1/ε2_at_633_nm": 0.25, "colour_CIELAB": {"L*": 81, "a*": 1, "b*": 3, "C*": 4}, "sunlight_absorbed_by_an_opaque_piece_percent": 37, "daylight_through_a_10_nm_film_percent": 23, "width_of_hyperbolic_range_eV": 0.0, "absorption_of_a_small_sphere_in_water_um2_per_um3": {"400 to 700 nm": 15, "700 to 1350 nm": 4.1}, "mean_interband_ε2_from_800_to_2500_nm": 55}, "ground_state": {"method": "r²SCAN", "program": "dft", "energy_above_hull_meV_per_atom": 31, "magnetic_order": "none"}, "notes_on_the_results": {"notes": ["The free electrons' plasma energy is 2.70 eV (2.8 across c and 2.5 along c). The plasmon is given for light polarised across c, where the crystal conducts best. That polarisation's ε₁ first rises through zero at 0.33 eV, but with an ε₂ of 128 that is too damped to count as a plasmon. The lowest zero that is sharp, or has little loss, is the plasmon at 15.99 eV.", "Up to 8 eV, the mean ε₂ of the transitions between bands has a local peak of 7.7 at 6.9 eV. For light polarised across c, the ε₂ of the transitions between bands is already over 1 at 0.3 eV, the lowest energy that is looked at, so no onset is given. A clear window, in which it stays under 1 just above the plasmon, is looked for only where the plasmon lies under 5 eV.", "At 633 nm, depending on the polarisation, it reflects 62% across c and 56% along c, a contrast of 6 points.", "The absorption of a small sphere of it in water has no strong, clear peak between 0.5 and 5 eV, but rises to 82 μm² per μm³ by 5 eV. The sphere's plasmon needs ε₁ near −3.5 and a small ε₂.", "From 0.34 eV to 0.56 eV, ε₁ is negative for one polarisation and positive for another, and that is the widest of several such stretches. But to count as hyperbolic it has to be larger in size than ε₂ in both, and no such range is 0.05 eV wide. Within that stretch it comes nearest at 0.40 eV, where ε is 5.3 + 118i across c and −19 + 112i along c."]}, "run_times": {"this_property": ["r²SCAN single point with independent-particle optics (12 atoms, 256 k-points, 128-point k-mesh for the optics, 201 bands, k·p interpolation between the k-points): 2.0 min on 4 vCPUs (AMD EPYC)."]}}